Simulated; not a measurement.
{"formula": "Tl2WF6", "space_group": "P2_1/c", "property": "electric field gradients and quadrupole couplings", "method": {"name": "r²SCAN+U (U = 3 eV on W)", "program": "dft", "known_error": "In our tests on 74 crystals, none a known magnet or with a U, 83 quadrupole couplings lay typically 10% from the measured ones, but small ones can be far off, and in four salts with nearly degenerate d orbitals Fe's Mössbauer splittings were mostly 1.6 to 3 times too large."}, "notes": ["The gradients are for atoms at rest. Vzz is the tensor's principal value of largest size. A site's number counts its element's sites in the structure's order.", "Spin–orbit coupling is left out, which can move the gradients at and beside Tl and W. In our tests it moved some heavy elements' by next to nothing, and Bi's in Bi₂Se₃ by over half.", "We haven't compared a gradient at Tl and W with measurement, so the known error doesn't cover it.", "The gradients are those of the magnetic state, whose order, uneven filling of the orbitals or slight distortion can give a site a gradient or an asymmetry that the structure's symmetry forbids. Where it makes a site's atoms differ, the largest is given.", "The remaining notes are on the crystal's structure and ground state.", "The gap in r²SCAN+U may be too narrow, but a U on Mo or W can also open a gap in a crystal that is really a metal.", "The magnetic orders were compared without spin–orbit coupling, which is strong on W, and can change which is lowest.", "r²SCAN+U can choose the wrong magnetic order, or give one to a crystal that really has none."], "caution": "The crystal's structure or ground state is in some doubt; see the notes after the results.", "structure": {"cell": {"a": 6.219, "b": 7.797, "c": 7.965, "beta": 118.02}, "sites": [["Tl", "4e", 0.3186, 0.0622, 0.6883], ["W", "2a", 0, 0, 0], ["F", "4e", 0.1052, 0.0437, 0.2689], ["F", "4e", 0.1878, 0.7132, 0.5674], ["F", "4e", 0.3071, 0.1161, 0.0242]], "relaxed_in": "r²SCAN+U (U = 3 eV on W)", "starting_structure": "a calculated one from the Alexandria database"}, "values": {"sites": {"Tl": {"Vzz_1e21_V_per_m2": -5.95, "asymmetry": 0.54}, "W": {"Vzz_1e21_V_per_m2": -21.6, "asymmetry": 0.1}, "F1": {"Vzz_1e21_V_per_m2": 7.2, "asymmetry": 0.5, "Vzz_axis": "towards a neighbouring W"}, "F2": {"Vzz_1e21_V_per_m2": 7.57, "asymmetry": 0.54, "Vzz_axis": "towards a neighbouring W"}, "F3": {"Vzz_1e21_V_per_m2": 7.9, "asymmetry": 0.18, "Vzz_axis": "towards a neighbouring W"}}}, "ground_state": {"method": "r²SCAN+U", "program": "dft", "energy_above_hull_meV_per_atom": 0, "magnetic_order": "ferromagnetic", "kind_of_order_is_decided_in_this_method": false}, "notes_on_the_results": {"notes": ["By Löwdin's projections, F1's p orbital along the axis of Vzz holds 1.79 electrons, and the two across it 1.90 each on average; F2's p orbital along the axis of Vzz holds 1.79 electrons, and the two across it 1.90 each on average; F3's p orbital along the axis of Vzz holds 1.80 electrons, and the two across it 1.90 each on average. These counts move charge from anions to cations, so they compare only between sites with like neighbours, and to about 0.03 electron. In our tests an imbalance of under 0.2 electron followed the gradient poorly.", "The remaining notes are on the crystal's structure and ground state.", "The lowest calculated mixture of competing phases rests on the fitted energy of W, with which that metal's compounds are usually off by 0.1 eV for each of its atoms, and seldom by over 0.3. Alloys and other metal-rich compounds of W are left out in r²SCAN+U, and one of them might lower the mixture.", "The magnetic order is undecided, since the lowest states are too close to rank with confidence.", "The gap depends on the order: in r²SCAN+U and on the same k-points, another state, with opposed spins and no net moment, has a gap that is 0.06 eV wider.", "The electrons with a U may settle in several states, and this is the lowest that a search found in this cell."]}, "run_times": {"this_property": ["r²SCAN+U single point with electric field gradients (18 atoms, 120 k-points, spin-polarised): 23 s on 16 vCPUs (Intel Xeon).", "r²SCAN+U single point (18 atoms, 120 k-points, spin-polarised): 66 s on 16 vCPUs (Intel Xeon).", "Together these used 24 vCPU-minutes."]}}